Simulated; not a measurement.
{"formula": "NaYI4", "space_group": "P2/m", "property": "electric field gradients and quadrupole couplings", "method": {"name": "r²SCAN+rVV10", "program": "dft", "known_error": "In our tests on 74 crystals, 83 quadrupole couplings of various elements lay typically 10% from the measured ones, and within 25% four times in five, though small ones can be far off."}, "notes": ["The gradients are for atoms at rest. Vzz is the tensor's principal value of largest size. A coupling is the size of eQVzz/h, for the isotope's tabulated quadrupole moment Q (Stone, IAEA, INDC(NDS)-0833, 2021). A site's number counts its element's sites in the structure's order.", "Spin–orbit coupling is left out, which can move the gradients at and beside I. In our tests it moved some heavy elements' by next to nothing, and Bi's in Bi₂Se₃ by over half.", "The remaining notes are on the crystal's structure and ground state.", "The gap of a halide in r²SCAN+rVV10 is typically 25 to 35% too narrow, by our tests.", "With spin–orbit coupling a gap in r²SCAN+rVV10 is usually too narrow, so it needn't be nearer the real one than the gap without."], "caution": "The crystal's structure or ground state is in some doubt; see the notes after the results.", "structure": {"cell": {"a": 6.921, "b": 4.395, "c": 7.709, "beta": 90.09}, "sites": [["Na", "1a", 0, 0, 0], ["Y", "1f", 0, 0.5, 0.5], ["I", "2m", 0.2556, 0, 0.6567], ["I", "2n", 0.2515, 0.5, 0.1848]], "relaxed_in": "r²SCAN+rVV10", "starting_structure": "a calculated one from the Alexandria database"}, "values": {"sites": {"Na": {"Vzz_1e21_V_per_m2": 0.34, "asymmetry": 0.29, "isotope": "23Na", "quadrupole_coupling_size_MHz": 0.847, "highest_NQR_line_MHz": 0.429}, "Y": {"Vzz_1e21_V_per_m2": -4.76, "asymmetry": 0.17}, "I1": {"Vzz_1e21_V_per_m2": -16.2, "asymmetry": 0.29, "Vzz_axis": "towards a neighbouring Na", "isotope": "127I", "quadrupole_coupling_size_MHz": 269, "highest_NQR_line_MHz": 79.5}, "I2": {"Vzz_1e21_V_per_m2": 11.6, "asymmetry": 0.26, "Vzz_axis": "towards a neighbouring Y", "isotope": "127I", "quadrupole_coupling_size_MHz": 193, "highest_NQR_line_MHz": 57.1}}}, "ground_state": {"method": "r²SCAN+rVV10", "program": "dft", "energy_above_hull_meV_per_atom": 15, "magnetic_order": "none"}, "notes_on_the_results": {"notes": ["By Löwdin's projections, I1's p orbital along the axis of Vzz holds 1.86 electrons, and the two across it 1.74 each on average; I2's p orbital along the axis of Vzz holds 1.76 electrons, and the two across it 1.86 each on average. These counts move charge from anions to cations, so they compare only between sites with like neighbours, and to about 0.03 electron. In our tests an imbalance of under 0.2 electron followed the gradient poorly.", "The remaining notes are on the crystal's structure and ground state.", "Learned potentials relaxed some other structures of this formula and put them higher, and DFT didn't calculate them, so one may still be lower."]}, "run_times": {"this_property": ["r²SCAN+rVV10 single point with electric field gradients (6 atoms, 168 k-points): 26 s on 4 vCPUs (Intel Xeon).", "r²SCAN+rVV10 single point (6 atoms, 168 k-points): 32 s on 4 vCPUs (Intel Xeon).", "Together these used 3.9 vCPU-minutes."]}}